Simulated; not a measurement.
{"formula": "CsSr2Nb3O10", "space_group": "P4/mmm", "property": "relaxed structure and formation energy", "method": {"name": "r²SCAN", "program": "dft", "known_error": "On oxides and halides in our tests, it missed measured formation enthalpies by 0.07 eV per atom and volumes by 1% on average. Its competing phases and elements may have used one too. Put on one zero, their energies agreed within 0.13 meV per atom in nine of ten, but about one magnetic run in fifty ended in another state."}, "notes": ["A learned potential took the relaxation's first steps, and DFT finished it. No distortion of lower symmetry was looked for, except any that an order of spins or orbitals brings, so the crystal may be unstable against one.", "The hull is built from a list of measured and predicted phases of these elements, in the same method. Most of those were relaxed by a learned potential and then loosely by DFT, which in a few left the potential's cell as it was.", "In our tests the cohesive energies of 22 transition metals missed by 0.4 eV per atom on average, and a compound carries its elements' errors in proportion.", "A label such as Nb1 counts that element's sites, in the structure's order.", "The formation energy is relative to bcc Cs, fcc Sr (ferromagnetic in r²SCAN, unlike the real metal; the moments lower that metal by about 8 meV per Sr atom), bcc Nb and O₂ molecules.", "Our list of phases has no other structure of this formula, so none was compared.", "The gap in r²SCAN is typically 20 to 30% too narrow, by our tests."], "values": {"formation_energy_eV_per_atom": -3.068, "energy_above_hull_meV_per_atom": 0, "cohesive_energy_eV_per_atom": 6.32, "band_gap_eV": 1.97, "gap_is_direct": false, "least_direct_gap_eV": 2.37, "density_g_per_cm3": 5.17, "volume_Å3_per_atom": 14.98, "magnetic_order": "none", "dimensions_of_bonding": 3, "is_polar": false, "nearest_neighbours_Å": {"Nb–O": 1.76, "Sr–O": 2.62, "Cs–O": 3.21}, "neighbours": {"Cs": "8 O at 3.21 Å [CsO₈ cube]", "Sr": "12 O (4 at 2.62, 4 at 2.80 and 4 at 2.97 Å) [SrO₁₂ cuboctahedron]", "Nb1": "6 O (2 at 1.95 and 4 at 1.97 Å) [NbO₆ octahedron]", "Nb2": "6 O (1 at 1.76, 4 at 2.01 and 1 at 2.40 Å) [NbO₆ octahedron, uneven bonds, angles 78 to 102°]", "O1": "2 Nb at 1.97 Å (180° apart) and 4 Sr at 2.97 Å", "O2": "1 Nb at 1.76 Å and 4 Cs at 3.21 Å", "O3": "2 Nb at 1.95 and 2.40 Å (180° apart) and 4 Sr at 2.80 Å", "O4": "2 Nb at 2.01 Å (157° apart) and 2 Sr at 2.62 Å"}, "shortest_distances_of_other_pairs_Å": {"Sr–Nb": 3.51, "Cs–Cs": 3.94, "Sr–Sr": 3.94, "Nb–Nb": 3.94}, "lowest_mixture_of_other_formulas": [{"formula": "Sr2Nb2O7", "space_group": "Cmc2_1", "share_of_atoms": 0.688, "formation_energy_eV_per_atom": -3.201, "structure_is_from": "the Materials Project"}, {"formula": "CsNbO3", "space_group": "P2_1/c", "share_of_atoms": 0.312, "formation_energy_eV_per_atom": -2.732, "structure_is_from": "the Materials Project"}], "energy_above_that_mixture_meV_per_atom": -13}, "measured": ["Measured: volume 14.71 Å³/atom (diffraction)."], "structure": {"cell": {"a": 3.944, "c": 15.415}, "sites": [["Cs", "1a", 0, 0, 0], ["Sr", "2g", 0, 0, 0.3562], ["Nb", "1d", 0.5, 0.5, 0.5], ["Nb", "2h", 0.5, 0.5, 0.2178], ["O", "2e", 0, 0.5, 0.5], ["O", "2h", 0.5, 0.5, 0.1036], ["O", "2h", 0.5, 0.5, 0.3736], ["O", "4i", 0, 0.5, 0.2443]], "relaxed_in": "r²SCAN", "before_relaxation": {"source": "a calculated one from the Materials Project", "space_group": "P4/mmm", "cell": {"a": 3.999, "c": 15.671}, "sites": [["Cs", "1a", 0, 0, 0], ["Sr", "2g", 0, 0, 0.355], ["Nb", "1d", 0.5, 0.5, 0.5], ["Nb", "2h", 0.5, 0.5, 0.2181], ["O", "2e", 0, 0.5, 0.5], ["O", "2h", 0.5, 0.5, 0.1036], ["O", "2h", 0.5, 0.5, 0.3733], ["O", "4i", 0, 0.5, 0.244]]}}, "notes_on_the_results": {"notes": ["Through its 12 O, Sr shares faces with 5 Sr and 8 Nb, and corners with 8 Sr. Through its 6 O, Nb1 shares faces with 8 Sr, and corners with 6 Nb (Nb–O–Nb 180°). Through its 6 O, Nb2 shares faces with 4 Sr, and corners with 5 Nb (Nb–O–Nb 157 to 180°). That count leaves out Cs.", "The relaxed crystal is itself among the listed phases, one from the Materials Project, and the Materials Project or the COD lists a sample in its space group.", "No moments survive from a start with parallel spins.", "The band gap is indirect, from A to Γ. The least direct gap lies at Γ."]}, "run_times": {"relaxation_and_ground_state": ["r²SCAN single point, 2 runs (16 atoms): 12 s (196 k-points) and 14 s (32 k-points, spin-polarised) on 4 vCPUs (AMD EPYC).", "r²SCAN relaxation (16 atoms, 32 k-points, 7 steps): 16 s on 4 vCPUs (AMD EPYC).", "r²SCAN single point with band energies, 2 runs (16 atoms, 32 k-points): 11 s (bands at 6 k-points) and 15 s (bands at 41 k-points) on 4 vCPUs (AMD EPYC).", "Together these used 4.5 vCPU-minutes."]}}